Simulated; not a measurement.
{"formula": "Nb3P", "space_group": "P4_2/n", "property": "surface energy and work function", "of": {"face": "(0 0 1)", "termination": "Nb (out of NbP), with P (out of NbP) at 0.19 Å and 2 Nb at 1.27 Å beneath it as cut"}, "method": {"name": "r²SCAN on a slab", "program": "dft", "known_error": "In our r²SCAN tests, work functions were 0.2 eV too low on average and up to 0.7 (37 faces of 16 crystals), and five elements' mean surface energies within 21% of measurement; compounds' are untested."}, "notes": ["The surface stress is rough: in our test on one face of a metal, it went from 0.8 to 1.9 N/m with the mesh and the thickness.", "The cut isn't flat, but goes round some atoms.", "The cut breaks 38.9 Nb–Nb (2.81 to 3.52 Å) and 15.6 Nb–P (2.55 to 2.66 Å) bonds per nm², for the two new faces together.", "The slab is bare and stoichiometric. A learned potential (PET-OMat) chose its cut and starting positions, from which r²SCAN relaxed it. A reconstruction may have been missed, and no other thickness was tried."], "values": {"surface_energy_J_per_m2": 2.43, "work_function_eV": 4.11, "tensile_surface_stress_averaged_over_directions_N_per_m": 2.8, "outer_atoms_move_out_from_slab_middle_A": {"Nb": -0.32}}, "structure": {"origin_choice": 2, "cell": {"a": 10.14, "c": 5.115}, "sites": [["Nb", "8g", 0.0364, 0.5587, 0.2383], ["Nb", "8g", 0.1048, 0.2371, 0.0169], ["Nb", "8g", 0.1534, 0.664, 0.7239], ["P", "8g", 0.0431, 0.2255, 0.5211]], "relaxed_in": "r²SCAN", "starting_structure": "a calculated one from the Materials Project", "slab": {"atoms": 64, "thickness_A": 10.2, "surface_cell": {"a": 10.14, "b": 10.14, "gamma": 90.0}}}, "ground_state": {"method": "r²SCAN", "program": "dft", "energy_above_hull_meV_per_atom": 0, "magnetic_order": "none"}, "run_times": {"this_property": ["The learned potential PET-OMat, first guess at the structure, which DFT may not use (32 atoms): 15 s on 4 vCPUs (AMD EPYC).", "The learned potential PET-OMat, screening and relaxations of candidate slabs, 4 runs: from 31 s (at most 112 atoms, 1 face) to 2.6 min (at most 112 atoms, 10 faces) on 16 vCPUs, summing to 5.7 min.", "r²SCAN relaxation in a fixed cell (64 atoms, 24 k-points, cell with vacuum, 7 steps): 72 s on 16 vCPUs (AMD EPYC).", "r²SCAN single point, 2 runs: 74 s (32 atoms, 440 k-points) and 84 s (64 atoms, 44 k-points, cell with vacuum) on 16 vCPUs.", "r²SCAN single point, 2 runs (32 atoms): 4.6 min (468 k-points) and 10 min (462 k-points) on 4 vCPUs (Intel Xeon).", "r²SCAN relaxation in a fixed cell, 2 runs (64 atoms, cell with vacuum, 7 steps): 77 s (16 k-points) and 3.1 min (32 k-points) on 16 vCPUs (AMD EPYC).", "r²SCAN single point, 2 runs (64 atoms, cell with vacuum): 82 s (36 k-points) and 2.5 min (66 k-points) on 16 vCPUs (AMD EPYC).", "Together these used 5.7 vCPU-hours.", "These runs were for 3 cuts of its faces together."]}}